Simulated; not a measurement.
{"formula": "La2Mg15Ag2", "space_group": "R-3m", "property": "plasma frequency and Fermi velocity", "method": {"name": "r²SCAN", "program": "The DFT code and BoltzTraP2 26.3.1", "known_error": "In our tests on 28 metals, its plasma frequencies missed the measured ones by 13% in the median and were mostly too high, most of all in the magnets Fe and FeSn, at 1.7 and 2.6 times the measured."}, "notes": ["BoltzTraP2 interpolated the bands from 3322 irreducible k-points. The sums over the Fermi surface are at 300 K, without spin–orbit coupling. The plasma frequency is Drude's, unscreened. All electrons are taken to have one mean free path λ, which isn't calculated. Correlations that make electrons heavier are left out."], "values": {"plasma_frequency_eV": 2.9, "rms_fermi_velocity_1e5_m_per_s": 3.73, "resistivity_times_mean_free_path_1e-16_ohm_m2": 24.2, "lowest_plasma_frequency_eV": 2.55, "highest_plasma_frequency_eV": 3.49, "resistivity_times_mean_free_path_along_best_axis_1e-16_ohm_m2": 17.1, "resistivity_times_mean_free_path_along_worst_axis_1e-16_ohm_m2": 30.5}, "structure": {"cell": {"a": 10.191, "c": 15.085}, "sites": [["La", "6c", 0, 0, 0.3306], ["Mg", "9d", 0.5, 0, 0.5], ["Mg", "18f", 0.2932, 0, 0], ["Mg", "18h", 0.1661, 0.8339, 0.4861], ["Ag", "6c", 0, 0, 0.0991]], "relaxed_in": "r²SCAN", "starting_structure": "a calculated one from the Alexandria database"}, "ground_state": {"method": "r²SCAN", "program": "dft", "energy_above_hull_meV_per_atom": 53, "magnetic_order": "none"}, "notes_on_the_results": {"notes": ["The plasma frequency is 2.55 eV in the ab plane and 3.49 along c, with a root mean square of 2.90. On their own k-mesh, these sums have 0.55 states per eV and atom at the Fermi level.", "The resistivity times λ is 30.5 × 10⁻¹⁶ Ω m² in the ab plane and 17.1 along c, with a harmonic mean of 24.2."]}, "run_times": {"this_property": ["r²SCAN single point with band energies, 11 runs (19 atoms, 108 k-points): from 9 s (bands at 26 k-points) to 83 s (bands at 1,107 k-points) on 16 vCPUs (AMD EPYC), summing to 8.2 min.", "BoltzTraP2, band interpolation and Boltzmann transport, 4 runs (19 atoms, 8 bands): from 2 s (26 irreducible k-points) to 7 s (1,008 irreducible k-points) on 4 vCPUs (Intel Xeon), summing to 15 s.", "BoltzTraP2, band interpolation and Boltzmann transport (19 atoms, 8 bands, 3,322 irreducible k-points): 48 s on 32 vCPUs (AMD EPYC).", "Together these used 2.6 vCPU-hours."]}}